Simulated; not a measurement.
{"material": "amorphous SiO₂/largely crystalline HfO₂ with an oxide layer of 50% Lu and 50% P", "family": "dipole layers between amorphous silica and largely crystalline hafnia", "design": {"dopant": "P", "codopant": "Lu", "share": 50}, "added_cations_1e14_per_cm2": {"Lu": 3.63, "P": 3.63}, "method": "Learned potentials made this structure. NEP89 quenched the two films, and PET-MAD relaxed them, and then, with every mass set to 25 u, melted the middle of the stack at 5000 K, held it at 3200 K for 4.5 ps, cooled it to 1400 K in 9 ps and then to 100 K, and relaxed it. r²SCAN at 500 eV (PAW, Γ point, dipole correction) then relaxed it for up to 12 steps, towards 0.12 eV/Å. Atoms tagged 0 stayed where the potentials put them, and those tagged 2 moved as one body. The undoped stacks' and crystalline oxides' values were calculated beforehand in the DFT code, with the same PAW files. A threshold shift is the vacuum step of a blank, which is the same stack with a layer of HfO₂, less this stack's. In trials with P alone, no chain of bonds joined the silica to the hafnia in 3 of 16 cells. The shift of such a cell is that of two separate faces with the oxide between them, and not of a bonded gate stack.", "check_against_measurements": "This method missed its check: for six elements, differences between mean shifts were 0.32 V off, where 0.25 was allowed and predicting no change gives 0.44. That supports a large change's direction, and not its size. The other quantities are unchecked. No measured shift was compared for Lu. No measured shift was compared for P.", "limits": "There is no silicon channel, gate metal or fixed charge, and the layer was put at the interface by hand. The potentials have no explicit long-range electrostatics. PET-MAD's energies favour large dipoles more than r²SCAN's do, so it probably exaggerates differences between layers. The slab's free faces can set its gap. The melt's height is fixed by an assumed volume for each oxide, which the added thickness mostly repeats.", "note": "This is one small glass. Its step scatters from glass to glass by 0.6 to 1.2 V, depending on the layer, so only the mean of many is a prediction. A state's shares are as the DFT code divides it among the atoms, and another division would give other shares.", "zero_of_the_shifts": "The blank only adds HfO₂ to HfO₂, which should shift nothing, yet its vacuum step lies 0.26 ± 0.05 V from that of the stack with no layer, for an unknown cause. So the zero of these shifts is unsure by about that much, and those from the blank were mostly more negative than the measured ones.", "threshold_shift_of_all_cells_V": {"mean": -0.295, "standard_error": 0.094, "cells": 126, "mean_from_the_stack_with_no_layer": -0.034}, "r2SCAN": {"vacuum_step_hafnia_less_silica_eV": -0.851, "slab_gap_eV": 4.245, "highest_filled_state_shares": {"Si": 0.0, "O": 0.95, "Hf": 0.05, "P": 0.0, "Lu": 0.0}, "lowest_empty_state_shares": {"Si": 0.0, "O": 0.4, "Hf": 0.59, "P": 0.0, "Lu": 0.01}, "threshold_shift_V": -0.75, "largest_force_left_eV_per_angstrom": 0.118, "dopants": {"Lu": {"effective_coordination_number": 4.98, "oxygen_bond_angstrom": 2.187, "share_of_its_oxygens_on_Si": 0.12, "share_of_its_oxygens_on_Hf": 0.71}, "P": {"effective_coordination_number": 3.98, "oxygen_bond_angstrom": 1.537, "share_of_its_oxygens_on_Si": 0.06, "share_of_its_oxygens_on_Hf": 0.81}}, "Si_O_Si_bridges": 45, "oxygens_on_one_Si": 6, "O_O_bonds": 0}, "structure_from_the_learned_potentials": {"cell_angstrom": [10.5, 10.5, 30.0], "elements": "Si Si Si Si O Si O O O O O O O O Si O Si O O O O Si Si O Si O Si Si O Si O Si O O Si O O Si Si O Si O O O Si O Si O O O O O O O O Si O O O Si O O O O O O Si O O O Si O O O O Hf Hf Hf O O Hf O Hf O Hf O O Hf O O Hf Hf O O Hf Hf O O Hf Hf O O O O Hf O O Hf O Hf O O Hf O O O O O O O Hf O O O O Hf Hf O O O O O Hf Hf O O O O O O O O Hf Hf P O Lu O O O O O O O Lu P O Lu O Lu O O O O P O O P", "tags": "101101010100101010011001100100000010100100011100110111110010110101011110122222222111122111122121111111221112212121212212111211212211122212122222111111111111111111111111", "positions_angstrom": [[5.299, 9.763, 12.915], [0.029, 0.477, 6.4], [4.297, 1.214, 11.106], [1.386, 1.13, 10.084], [0.359, 4.674, 5.76], [9.291, 2.544, 11.225], [9.82, 3.483, 7.782], [8.614, 1.165, 11.831], [0.684, 6.24, 7.97], [6.871, 9.74, 12.241], [0.181, 1.954, 5.748], [3.672, 9.9, 8.052], [10.198, 7.546, 10.294], [10.15, 7.222, 5.771], [4.478, 3.891, 9.686], [7.643, 7.976, 5.849], [10.351, 6.165, 9.394], [6.54, 6.491, 7.647], [8.519, 3.264, 5.48], [4.968, 0.041, 10.167], [1.382, 8.408, 12.27], [5.299, 6.483, 8.659], [2.772, 0.63, 7.45], [4.102, 3.587, 14.637], [8.274, 10.118, 11.474], [7.267, 3.893, 7.702], [9.726, 9.904, 8.92], [3.42, 4.875, 13.988], [4.418, 3.445, 8.151], [9.18, 8.419, 6.276], [9.658, 9.838, 5.6], [4.358, 3.107, 6.581], [4.987, 6.878, 5.569], [2.139, 1.494, 8.678], [2.194, 5.152, 11.19], [1.559, 10.446, 6.608], [4.166, 8.679, 12.44], [0.732, 6.16, 6.34], [6.57, 6.749, 6.059], [5.216, 7.993, 9.299], [3.713, 6.039, 6.231], [9.44, 8.628, 7.895], [3.912, 6.239, 7.835], [4.928, 2.641, 10.64], [4.25, 9.293, 9.409], [2.941, 6.588, 11.249], [8.556, 4.02, 8.657], [9.779, 0.637, 7.844], [4.781, 0.788, 12.602], [10.036, 6.591, 12.803], [2.232, 6.563, 5.838], [0.299, 2.179, 10.679], [5.395, 5.259, 9.747], [9.335, 9.138, 12.259], [8.413, 3.082, 9.958], [10.364, 7.894, 11.914], [7.074, 5.351, 5.409], [8.817, 5.601, 8.98], [1.704, 2.394, 15.895], [9.993, 3.36, 6.171], [0.712, 5.256, 10.479], [2.663, 1.116, 11.106], [3.708, 4.437, 5.883], [0.542, 10.218, 9.854], [3.584, 1.677, 6.492], [4.806, 5.685, 13.332], [7.146, 3.866, 6.077], [2.979, 4.206, 10.16], [2.908, 8.906, 10.206], [8.405, 9.92, 9.882], [2.848, 8.148, 11.621], [5.812, 2.971, 5.847], [2.375, 0.674, 18.581], [0.691, 6.654, 24.538], [7.694, 6.654, 24.531], [4.194, 0.035, 23.061], [5.943, 2.7, 24.161], [7.694, 0.037, 23.062], [5.944, 4.17, 22.768], [9.446, 6.699, 22.576], [9.443, 2.699, 24.168], [5.071, 8.91, 17.562], [2.061, 6.575, 16.784], [0.441, 2.588, 20.227], [1.277, 9.365, 18.806], [5.945, 6.698, 22.576], [9.444, 4.17, 22.777], [3.154, 2.014, 17.247], [4.699, 0.763, 16.566], [3.883, 5.569, 20.751], [5.866, 7.072, 17.204], [7.694, 5.285, 23.058], [7.69, 3.847, 24.588], [0.665, 5.411, 20.88], [0.694, 5.287, 23.064], [7.456, 4.21, 19.168], [4.482, 3.419, 17.295], [6.102, 5.656, 18.606], [9.014, 5.149, 13.66], [2.33, 1.538, 20.45], [2.132, 5.768, 18.803], [9.378, 4.988, 18.876], [2.44, 1.45, 22.579], [2.442, 9.423, 22.777], [9.502, 1.023, 20.367], [0.873, 0.136, 20.882], [10.443, 7.068, 16.987], [0.692, 0.037, 23.064], [5.945, 1.447, 22.578], [4.225, 4.757, 18.926], [2.44, 6.701, 22.58], [7.234, 3.307, 17.296], [4.194, 5.286, 23.06], [7.283, 6.411, 13.089], [4.195, 6.652, 24.534], [7.049, 10.17, 16.812], [9.443, 9.422, 22.772], [4.194, 3.845, 24.587], [4.189, 0.807, 20.883], [5.944, 9.419, 22.772], [6.07, 1.468, 20.48], [7.69, 0.213, 20.969], [9.872, 0.113, 18.642], [0.693, 1.405, 24.539], [8.1, 2.272, 19.548], [0.686, 4.248, 19.115], [2.443, 2.699, 24.164], [7.952, 7.306, 17.45], [7.692, 9.096, 24.589], [0.69, 9.097, 24.589], [5.635, 3.342, 19.874], [2.853, 8.645, 19.87], [2.284, 6.93, 20.516], [2.442, 7.95, 24.165], [4.194, 9.094, 24.588], [0.694, 3.847, 24.591], [7.748, 5.254, 20.914], [7.694, 1.404, 24.538], [0.421, 7.891, 19.892], [4.193, 1.403, 24.533], [2.444, 4.172, 22.775], [9.443, 1.45, 22.582], [5.944, 7.948, 24.161], [9.442, 7.948, 24.162], [5.641, 10.313, 17.39], [10.157, 2.744, 17.212], [5.979, 2.915, 15.6], [9.227, 3.678, 12.349], [8.808, 6.053, 15.463], [6.009, 6.589, 15.295], [5.836, 0.533, 18.722], [7.659, 1.506, 15.237], [2.017, 8.502, 17.202], [5.683, 9.535, 14.437], [9.354, 6.568, 20.405], [9.075, 7.271, 16.354], [4.037, 6.262, 17.388], [8.389, 1.527, 17.297], [2.714, 3.147, 19.099], [7.68, 9.998, 14.653], [10.351, 3.868, 14.874], [8.984, 8.568, 15.534], [1.17, 4.553, 16.967], [2.653, 5.933, 14.974], [6.21, 5.804, 13.973], [6.869, 4.426, 14.312], [2.39, 4.594, 12.713], [0.534, 3.397, 16.127]]}, "structure_after_r2SCAN": {"cell_angstrom": [10.5, 10.5, 30.0], "elements": "Si Si Si Si O Si O O O O O O O O Si O Si O O O O Si Si O Si O Si Si O Si O Si O O Si O O Si Si O Si O O O Si O Si O O O O O O O O Si O O O Si O O O O O O Si O O O Si O O O O Hf Hf Hf O O Hf O Hf O Hf O O Hf O O Hf Hf O O Hf Hf O O Hf Hf O O O O Hf O O Hf O Hf O O Hf O O O O O O O Hf O O O O Hf Hf O O O O O Hf Hf O O O O O O O O Hf Hf P O Lu O O O O O O O Lu P O Lu O Lu O O O O P O O P", "tags": "101101010100101010011001100100000010100100011100110111110010110101011110122222222111122111122121111111221112212121212212111211212211122212122222111111111111111111111111", "positions_angstrom": [[5.245, 9.734, 12.868], [0.029, 0.477, 6.4], [4.241, 1.212, 11.122], [1.364, 1.124, 10.073], [0.359, 4.674, 5.76], [9.252, 2.509, 11.176], [9.82, 3.483, 7.782], [8.58, 1.137, 11.792], [0.684, 6.24, 7.97], [6.793, 9.726, 12.146], [0.181, 1.954, 5.748], [3.672, 9.9, 8.052], [10.193, 7.547, 10.278], [10.15, 7.222, 5.771], [4.451, 3.903, 9.679], [7.643, 7.976, 5.849], [10.336, 6.166, 9.379], [6.54, 6.491, 7.647], [8.519, 3.264, 5.48], [4.899, 0.029, 10.19], [1.311, 8.434, 12.268], [5.299, 6.483, 8.659], [2.772, 0.63, 7.45], [3.983, 3.503, 14.52], [8.216, 10.099, 11.433], [7.267, 3.893, 7.702], [9.726, 9.904, 8.92], [3.322, 4.79, 13.857], [4.418, 3.445, 8.151], [9.18, 8.419, 6.276], [9.658, 9.838, 5.6], [4.358, 3.107, 6.581], [4.987, 6.878, 5.569], [2.139, 1.494, 8.678], [2.118, 5.115, 11.141], [1.559, 10.446, 6.608], [4.09, 8.67, 12.412], [0.732, 6.16, 6.34], [6.57, 6.749, 6.059], [5.202, 7.991, 9.303], [3.713, 6.039, 6.231], [9.44, 8.628, 7.895], [3.912, 6.239, 7.835], [4.85, 2.648, 10.656], [4.212, 9.272, 9.415], [2.821, 6.563, 11.296], [8.556, 4.02, 8.657], [9.779, 0.637, 7.844], [4.733, 0.774, 12.613], [9.97, 6.572, 12.771], [2.232, 6.563, 5.838], [0.262, 2.164, 10.64], [5.392, 5.255, 9.745], [9.254, 9.108, 12.234], [8.371, 3.038, 9.913], [10.311, 7.881, 11.902], [7.074, 5.351, 5.409], [8.817, 5.601, 8.98], [1.562, 2.33, 15.713], [9.993, 3.36, 6.171], [0.641, 5.21, 10.445], [2.611, 1.097, 11.123], [3.708, 4.437, 5.883], [0.536, 10.204, 9.85], [3.584, 1.677, 6.492], [4.71, 5.543, 13.142], [7.146, 3.866, 6.077], [2.941, 4.255, 10.071], [2.859, 8.845, 10.173], [8.384, 9.912, 9.846], [2.767, 8.133, 11.612], [5.812, 2.971, 5.847], [2.203, 0.627, 18.383], [0.478, 6.64, 24.334], [7.481, 6.64, 24.327], [3.981, 0.021, 22.857], [5.73, 2.686, 23.957], [7.48, 0.023, 22.858], [5.73, 4.156, 22.564], [9.233, 6.684, 22.372], [9.23, 2.685, 23.964], [4.945, 8.854, 17.311], [1.937, 6.559, 16.59], [0.245, 2.568, 20.038], [1.115, 9.32, 18.577], [5.732, 6.684, 22.372], [9.231, 4.156, 22.573], [3.02, 1.952, 17.068], [4.589, 0.718, 16.345], [3.688, 5.532, 20.558], [5.707, 7.0, 16.999], [7.481, 5.271, 22.854], [7.476, 3.833, 24.384], [0.476, 5.386, 20.67], [0.481, 5.273, 22.86], [7.267, 4.176, 19.0], [4.345, 3.349, 17.143], [5.924, 5.61, 18.41], [8.912, 5.11, 13.569], [2.115, 1.511, 20.249], [1.963, 5.744, 18.6], [9.192, 4.93, 18.689], [2.227, 1.436, 22.375], [2.229, 9.409, 22.573], [9.309, 0.997, 20.186], [0.673, 0.111, 20.685], [10.296, 6.974, 16.95], [0.478, 0.023, 22.86], [5.732, 1.433, 22.374], [4.041, 4.716, 18.745], [2.227, 6.687, 22.376], [7.101, 3.288, 17.11], [3.98, 5.272, 22.856], [7.169, 6.318, 12.909], [3.982, 6.638, 24.33], [6.95, 10.164, 16.711], [9.23, 9.408, 22.568], [3.981, 3.831, 24.383], [3.974, 0.784, 20.69], [5.731, 9.405, 22.568], [5.852, 1.433, 20.287], [7.48, 0.201, 20.767], [9.684, 0.11, 18.446], [0.48, 1.39, 24.335], [7.915, 2.239, 19.354], [0.509, 4.214, 18.905], [2.23, 2.685, 23.96], [7.79, 7.264, 17.317], [7.479, 9.082, 24.385], [0.477, 9.083, 24.385], [5.446, 3.308, 19.699], [2.681, 8.59, 19.612], [2.092, 6.899, 20.314], [2.229, 7.935, 23.961], [3.981, 9.08, 24.384], [0.481, 3.833, 24.387], [7.553, 5.235, 20.717], [7.481, 1.39, 24.334], [0.247, 7.884, 19.708], [3.98, 1.389, 24.329], [2.23, 4.158, 22.571], [9.23, 1.436, 22.378], [5.731, 7.934, 23.957], [9.229, 7.934, 23.958], [5.505, 10.267, 17.201], [10.075, 2.741, 17.106], [5.86, 2.832, 15.45], [9.183, 3.667, 12.261], [8.683, 6.022, 15.353], [5.873, 6.478, 15.104], [5.576, 0.473, 18.548], [7.605, 1.471, 15.091], [1.835, 8.49, 16.942], [5.668, 9.46, 14.368], [9.166, 6.547, 20.185], [8.959, 7.216, 16.275], [3.878, 6.224, 17.204], [8.294, 1.519, 17.159], [2.526, 3.102, 18.889], [7.665, 9.957, 14.562], [10.193, 3.797, 14.74], [8.941, 8.523, 15.468], [1.076, 4.531, 16.748], [2.566, 5.894, 14.789], [6.104, 5.694, 13.79], [6.778, 4.332, 14.147], [2.285, 4.451, 12.613], [0.425, 3.356, 15.971]]}, "run_times": ["melt and quench of 2 cells with the learned potential PET-MAD, 64 runs (168 atoms): 2,691 to 5,800 s each on 4 vCPUs (AMD EPYC, Intel Xeon).", "r²SCAN relaxation, 128 runs (168 atoms): 142 to 1,393 s each on 16 vCPUs (AMD EPYC, Intel Xeon).", "HSE06 single point, 4 runs (168 atoms): 432 to 876 s each on 16 vCPUs (AMD EPYC, Intel Xeon)."]}